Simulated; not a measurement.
{"formula": "Ba2GaMoO6", "space_group": "I4/mmm", "property": "lattice thermal conductivity", "of": {"temperature_K": 300}, "method": {"name": "the phonons' Boltzmann equation with three-phonon, four-phonon and isotope scattering but none by spins, and wave-like tunnelling between branches, on forces from r²SCAN+U", "program": "The DFT code, phono3py 4.13 and FourPhonon 1.3, with our own scripts for the force constants", "known_error": "Our test against measurement left out runs that failed such a check."}, "notes": ["The crystal is taken as perfectly ordered, and any mixing of its elements on one kind of site, as in a solid solution, would usually lower the conductivity, and greatly if their masses differ widely.", "Wavevectors q are in the reciprocal axes of the conventional cell.", "The remaining notes are on the crystal's structure and ground state.", "The gap in r²SCAN+U may be too narrow, but a U on Mo or W can also open a gap in a crystal that is really a metal.", "r²SCAN+U can choose the wrong magnetic order, or give one to a crystal that really has none.", "A U can give moments to a compound with one d electron that really has none, as it does the metal SrVO₃, and VO₂, whose ions really pair."], "caution": "Some of these results are doubtful; see the notes after them.", "values": {"conductivity_W_per_m_K": null}, "structure": {"cell": {"a": 5.707, "c": 7.96}, "sites": [["Ba", "4d", 0, 0.5, 0.25], ["Ga", "2a", 0, 0, 0], ["Mo", "2b", 0, 0, 0.5], ["O", "4e", 0, 0, 0.2602], ["O", "8h", 0.248, 0.248, 0]], "relaxed_in": "r²SCAN+U (U = 2.7 eV on Mo)", "starting_structure": "a calculated one from the Alexandria database"}, "ground_state": {"method": "r²SCAN+U", "program": "dft", "energy_above_hull_meV_per_atom": 42, "magnetic_order": "antiferromagnetic"}, "notes_on_the_results": {"notes": ["Those differ slightly, which adds to the error of any difference between the runs, and can by itself fail a check.", "The conductivity isn't settled, since the fitted force constants miss the cubic forces by 25.0%, where the limit is 25%. That is a failure of the fit, which in a magnet or a metal can come of the electrons changing their state as the atoms move.", "The solution itself came to 5.47 W/(m K), as a mean over directions. That and the figures below may be far off, and count as no values. The force constants were fitted to the forces in 42 randomly displaced supercells, with Born charges found by perturbation theory with PBEsol+U, on the crystal as relaxed in that, with a U of 4.38 eV on Mo.", "By direction, the solution came to 5.77 W/(m K) in the plane of a and b, and 4.87 along c.", "The forces are those of the antiferromagnetic state that was calculated, at 0 K. Its spins or orbitals then have less symmetry than the crystal, so the fit averages the force constants over their domains, and misses the harmonic forces by 6.3%. Heat that the spins carry is left out, and so is their scattering of phonons. That scattering would lower the lattice's part, above all where the spins are disordered. In our test at 300 K, MnF₂, MnO and MnTe, and NiO and Fe₂O₃ with a U, came out at 0.7 to 1.4 times their measured conductivities, but Cr₂O₃ at 3.4 times.", "The heat capacity is 2.64 MJ/(m³ K). In displacements as large as classical thermal motion's, the cubic forces are 16% of the harmonic ones. The strongest bonds set that figure, which says little of a loosely held atom. Over all the modes, most of which carry little heat, the phonons' widths are on average 3.0% of their frequencies. Four-phonon collisions make 6% of the scattering of those that carry the heat.", "Half of the heat is carried by phonons below 79 cm⁻¹, and nine tenths below 264, in a spectrum that reaches 769. Half is carried by free paths of over 18 nm, in modes that hold 1.0% of the heat capacity. Half is carried by phonons that are faster than 3.2 km/s, and half by those that live longer than 6.1 ps. These medians follow whichever modes still carry the heat, so more scattering can raise them.", "By frequency, in steps of 50 cm⁻¹ from zero, the shares of the heat are 30, 34, 8, 9, 6, 6 and 2%, with 5% above 350. By branch, counted from the lowest at each wavevector, the first 6 carry 15, 30, 22, 2, 2 and 1%, and the other 24 together 28%.", "These are the 8 modes with the largest shares of the heat on this mesh of 810 wavevectors, each with its number of equivalent wavevectors, its frequency, speed and lifetime, and their joint share: branch 3 at q = (1/9, 0, 0), ×4, 42 cm⁻¹, 6.3 km/s, 34 ps, 7.0%; branch 2 at q = (1/9, 0, 0), ×4, 24 cm⁻¹, 3.6 km/s, 72 ps, 4.8%; branch 2 at q = (1/9, 1/9, 0), ×4, 36 cm⁻¹, 3.8 km/s, 56 ps, 3.7%; branch 2 at q = (1/9, 1/9, 1/5), ×8, 47 cm⁻¹, 3.5 km/s, 27 ps, 3.1%; branch 3 at q = (1/9, 0, 1/5), ×8, 67 cm⁻¹, 6.0 km/s, 6.6 ps, 2.5%; branch 1 at q = (1/9, 1/9, 0), ×4, 34 cm⁻¹, 3.5 km/s, 41 ps, 2.3%; branch 3 at q = (1/9, 1/9, 1/5), ×8, 77 cm⁻¹, 5.6 km/s, 7.0 ps, 2.0%; branch 2 at q = (0, 0, 1/5), ×2, 31 cm⁻¹, 3.6 km/s, 42 ps, 1.9%. The modes nearest Γ also stand for the longer waves that the mesh misses, so their shares, and those of the lowest frequencies, depend on the mesh.", "It would be 6% higher without four-phonon scattering, 1% higher with one isotope of each element, and 1% higher by relaxation times. Tunnelling between modes gives 9% of it, or 0.48 W/(m K), which is left out of the shares of the heat above. Our own correction for the longest sound waves, which phono3py's mesh samples poorly, gives 11% of the conductivity. In grains of 100 nm, whose walls scatter every phonon, it is 4.07 W/(m K), or 74% as much. That includes 0.48 W/(m K) of tunnelling, which was calculated again with the walls' scattering added to the modes' widths. Of the heat in those grains, tunnelling aside, half is carried below 99 cm⁻¹ and nine tenths below 283, and the lowest three branches carry 56%. With tunnelling, the conductivity within such a grain is 4.19 W/(m K) along a, 4.19 along b and 3.85 along c. Tunnelling isn't calculated again for the mean values without four-phonon scattering and with one isotope of each element, but is held at 0.48 W/(m K).", "By the fitted force constants, the lowest optical mode at Γ is 131 cm⁻¹, moving the atoms mostly perpendicular to c, with 99% of its kinetic energy on Ba; and the lowest mode of the waves that double the cell, at q = (1/2, 0, 1/2), is 95 cm⁻¹, moving the atoms mostly perpendicular to c, with 76% of its kinetic energy on Ba and 15% on Mo. A mode can be low because its atoms are heavy, so these shares needn't show which atom is held most loosely.", "A separate calculation of its harmonic spectrum, by frozen waves, found no imaginary mode at its own wavevectors."]}, "run_times": {"this_property": ["Drawing of randomly displaced supercells: 2 s on 4 vCPUs (AMD EPYC).", "r²SCAN+U single point, 45 runs (spin-polarised): from 20 s (60 atoms, 2×2×2 k-mesh) to 4.3 min (100 atoms, 12 k-points) on 16 vCPUs, summing to 69 min.", "r²SCAN+U single point, 2 runs (100 atoms, spin-polarised): 9.1 min (6 k-points) and 21 min (2×2×2 k-mesh) on 16 vCPUs (Intel Xeon).", "r²SCAN+U single point (80 atoms, 2×2×2 k-mesh, spin-polarised): 34 min on 32 vCPUs (Intel Xeon).", "r²SCAN+U single point, with its SCF unconverged (80 atoms, 2×2×2 k-mesh, spin-polarised): 8.7 min on 16 vCPUs (Intel Xeon).", "PBEsol+U single point, 4 runs (20 atoms, 32 k-points, spin-polarised): from 8 s to 11 s on 4 vCPUs (Intel Xeon), summing to 35 s.", "PBEsol+U single point (20 atoms, 256 k-points, spin-polarised): 20 s on 16 vCPUs (Intel Xeon).", "PBEsol+U search for the lowest filling of the orbitals, 2 runs (20 atoms, 16 k-points, spin-polarised, light settings): 5 to 35 s each on 4 vCPUs (Intel Xeon).", "PBEsol+U relaxation, 2 runs (20 atoms, spin-polarised): 12 s (150 k-points, 2 steps) and 23 s (72 k-points, 9 steps) on 16 vCPUs (Intel Xeon).", "PBEsol+U single point with band energies, 3 runs (20 atoms, 150 k-points, spin-polarised): from 14 s (bands at 109 k-points) to 17 s (bands at 16 k-points) on 16 vCPUs, summing to 45 s.", "PBEsol+U DFPT permittivity and Born charges with their ground state (20 atoms, 96 k-points, further k-points of its own for the field's response, spin-polarised): 72 s on 16 vCPUs (AMD EPYC).", "phono3py and FourPhonon, phonon Boltzmann transport with three-phonon scattering and randomly sampled four-phonon processes, after a fit of force constants to given forces (10 atoms, 810 three-phonon q-points): 3.7 min on 16 vCPUs (AMD EPYC).", "Together these used 49 vCPU-hours."]}}